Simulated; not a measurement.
{"formula": "RhSb2", "space_group": "P2_1/c", "property": "self-trapping of a carrier as a small polaron", "of": {"carrier": "hole"}, "method": {"name": "r²SCAN supercell at one k-point, searched from several distortions in PBEsol, with the carrier's self-interaction avoided by taking its energy from an orbital of the distorted, neutral cell and its forces from a run with a twentieth of it, and corrected for the cell's size", "program": "VASP 6.6.1, with our DFT code for the permittivities, and pydefect 0.10.1 for the correction", "known_error": "In 34 cases in oxides and halides, of which only three were free holes, it agreed with measurement on whether a carrier traps itself."}, "notes": ["The values leave out spin–orbit coupling."], "caution": "Some of these results are doubtful; see the notes after them.", "structure": {"cell": {"a": 6.661, "b": 6.606, "c": 6.738, "beta": 116.21}, "sites": [["Rh", "4e", 0.2288, -0.0001, 0.2133], ["Sb", "4e", 0.1552, 0.1378, 0.8252], ["Sb", "4e", 0.349, 0.6357, 0.1274]], "relaxed_in": "r²SCAN", "starting_structure": "a measured one from the Crystallography Open Database"}, "values": {"trapping_energy_eV": null}, "ground_state": {"method": "r²SCAN", "program": "our DFT code", "energy_above_hull_meV_per_atom": 0, "magnetic_order": "none"}, "notes_on_the_results": {"notes": ["The supercell has 48 atoms, and its images lie 9.7 Å apart. In that cell, at one mean-value k-point, away from Γ, VASP relaxed seven starting distortions with PBEsol. In r²SCAN, at that k-point, the undistorted cell's highest filled orbital is 68% on Sb and 32% on Rh, counting only what lies within spheres about the atoms. The hole's level is the energy of the highest filled orbital of the distorted, neutral cell.", "Self-trapping energy: not settled, since from one starting structure its level reached the other band edge, which a semilocal gap puts too near, and the method can't follow it there.", "No starting structure that finished left the hole localised.", "The remaining notes are on the crystal's structure and ground state.", "In r²SCAN, a gap as narrow as this crystal's is often half the real one, or less."]}, "run_times": {"this_property": ["Our DFT code, r²SCAN single point, 2 runs (12 atoms): 11 s (32 k-points) and 26 s (144 k-points) on 4 vCPUs (AMD EPYC).", "Our DFT code, r²SCAN single point with band energies, 2 runs (12 atoms, 96 k-points): 9 s (bands at 56 k-points) and 18 s (bands at 155 k-points) on 16 vCPUs (AMD EPYC).", "Our DFT code, r²SCAN single point with band energies, 2 runs (12 atoms, 96 k-points): 18 s (bands at 16 k-points) and 20 s (bands at 20 k-points) on 4 vCPUs (AMD EPYC).", "Our DFT code, r²SCAN DFPT permittivity and Born charges with their ground state (12 atoms, 36 k-points): 4.1 min on 16 vCPUs (AMD EPYC).", "Our DFT code, r²SCAN DFPT Γ-point phonons with their ground state (12 atoms, 36 k-points): 15 min on 16 vCPUs (AMD EPYC)."]}}